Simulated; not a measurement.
{"formula": "Mg11Ni4Ga9", "space_group": "Cmmm", "property": "electric field gradients and quadrupole couplings", "method": {"name": "r²SCAN", "program": "our DFT code", "known_error": "In our tests on 74 crystals, 83 quadrupole couplings of various elements lay typically 10% from the measured ones, and within 25% four times in five, though small ones can be far off."}, "notes": ["The gradients are for atoms at rest. Vzz is the tensor's principal value of largest size. A coupling is the size of eQVzz/h, for the isotope's tabulated quadrupole moment Q (Stone, IAEA, INDC(NDS)-0833, 2021). A site's number counts its element's sites in the structure's order.", "The gradient at Ni is less sure than the known error says. In our repeats of gradients over 0.3 × 10²¹ V/m² that passed our other checks, our DFT code's and VASP's sizes differed by over a quarter at 17 of 48 sites of Ni and 12 of 44 of Ir, against 4% of all others."], "caution": "Some of these results are doubtful; see the notes after them.", "values": {"sites": {"Mg1": {"Vzz_1e21_V_per_m2": 0.11, "asymmetry": 0.2, "isotope": "25Mg", "quadrupole_coupling_size_MHz": 0.51, "highest_NQR_line_MHz": 0.152}, "Mg2": {"Vzz_1e21_V_per_m2": 1.81, "asymmetry": 0.08, "isotope": "25Mg", "quadrupole_coupling_size_MHz": 8.71, "highest_NQR_line_MHz": 2.61}, "Mg3": {"Vzz_1e21_V_per_m2": -0.46, "asymmetry": 0.95, "isotope": "25Mg", "quadrupole_coupling_size_MHz": 2.21, "highest_NQR_line_MHz": 0.588}, "Mg4": {"Vzz_1e21_V_per_m2": 1.78, "asymmetry": 0.01, "isotope": "25Mg", "quadrupole_coupling_size_MHz": 8.55, "highest_NQR_line_MHz": 2.57}, "Mg5": {"Vzz_1e21_V_per_m2": 0.79, "asymmetry": 0.57, "isotope": "25Mg", "quadrupole_coupling_size_MHz": 3.8, "highest_NQR_line_MHz": 1.08}, "Ni": {"Vzz_1e21_V_per_m2": -0.92, "asymmetry": 0.59, "isotope": "61Ni", "quadrupole_coupling_size_MHz": 3.58, "highest_NQR_line_MHz": 1.89}, "Ga1": {"Vzz_1e21_V_per_m2": 12.4, "asymmetry": 0.04, "Vzz_axis": "along c", "isotope": "69Ga", "quadrupole_coupling_size_MHz": 51.2, "highest_NQR_line_MHz": 25.6}, "Ga2": {"Vzz_1e21_V_per_m2": -4.62, "asymmetry": 0.83, "Vzz_axis": "at 15° to its shortest bond (to Ni)", "isotope": "69Ga", "quadrupole_coupling_size_MHz": 19.1, "highest_NQR_line_MHz": 10.6}, "Ga3": {"Vzz_1e21_V_per_m2": -4.24, "asymmetry": 0.74, "Vzz_axis": "at 16° to its shortest bond (to Ni)", "isotope": "69Ga", "quadrupole_coupling_size_MHz": 17.5, "highest_NQR_line_MHz": 9.52}}}, "structure": {"cell": {"a": 11.693, "b": 17.553, "c": 3.996}, "sites": [["Mg", "2a", 0, 0, 0], ["Mg", "4g", 0.3003, 0, 0], ["Mg", "4i", 0, 0.174, 0], ["Mg", "4i", 0, 0.3709, 0], ["Mg", "8p", 0.2499, 0.1659, 0], ["Ni", "8q", 0.1449, 0.4062, 0.5], ["Ga", "2c", 0.5, 0, 0.5], ["Ga", "8q", 0.1169, 0.2662, 0.5], ["Ga", "8q", 0.1425, 0.0779, 0.5]], "relaxed_in": "r²SCAN", "starting_structure": "a calculated one from the Alexandria database"}, "ground_state": {"method": "r²SCAN", "program": "our DFT code", "energy_above_hull_meV_per_atom": 92, "magnetic_order": "none"}, "notes_on_the_results": {"notes": ["By Löwdin's projections, Ga1's p orbital along the axis of Vzz holds 0.91 electrons, and the two across it 1.07 each on average; Ga2's p orbital along the axis of Vzz holds 0.98 electrons, and the two across it 0.95 each on average; Ga3's p orbital along the axis of Vzz holds 0.95 electrons, and the two across it 0.94 each on average. These counts move charge from anions to cations, so they compare only between sites with like neighbours, and to about 0.03 electron. In our tests an imbalance of under 0.2 electron followed the gradient poorly.", "At Mg1, Mg2, Mg3, Mg4, Mg5 and Ni, a coarser mesh of k-points may change the gradient by up to a quarter, or by 0.04 × 10²¹ V/m² where it is small.", "Where the asymmetry is near 1, Vzz's sign and axis say little."]}, "run_times": {"this_property": ["Our DFT code, r²SCAN single point with electric field gradients, 2 runs (24 atoms): 35 s (216 k-points) and 63 s (468 k-points) on 16 vCPUs (Intel Xeon).", "Our DFT code, r²SCAN single point (24 atoms, 216 k-points): 24 s on 16 vCPUs (Intel Xeon).", "Together these used 33 vCPU-minutes."]}}